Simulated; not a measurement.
{"formula": "Y4N3S", "space_group": "R-3m", "property": "plasma frequency and Fermi velocity", "method": {"name": "r²SCAN", "program": "The DFT code and BoltzTraP2 26.3.1", "known_error": "In our tests on 28 metals, its plasma frequencies missed the measured ones by 13% in the median and were mostly too high, most of all in the magnets Fe and FeSn, at 1.7 and 2.6 times the measured."}, "notes": ["BoltzTraP2 interpolated the bands from 198 irreducible k-points. The sums over the Fermi surface are at 300 K, without spin–orbit coupling. The plasma frequency is Drude's, unscreened. All electrons are taken to have one mean free path λ, which isn't calculated. Correlations that make electrons heavier are left out."], "values": {"plasma_frequency_eV": 3.57, "rms_fermi_velocity_1e5_m_per_s": 6.75, "resistivity_times_mean_free_path_1e-16_ohm_m2": 27.0, "lowest_plasma_frequency_eV": 2.08, "highest_plasma_frequency_eV": 4.12, "resistivity_times_mean_free_path_along_best_axis_1e-16_ohm_m2": 20.9, "resistivity_times_mean_free_path_along_worst_axis_1e-16_ohm_m2": 63.6}, "structure": {"cell": {"a": 3.54, "c": 35.736}, "sites": [["Y", "6c", 0, 0, 0.1141], ["Y", "6c", 0, 0, 0.3712], ["N", "3a", 0, 0, 0], ["N", "6c", 0, 0, 0.2529], ["S", "3b", 0, 0, 0.5]], "relaxed_in": "r²SCAN", "starting_structure": "a calculated one from the Alexandria database"}, "ground_state": {"method": "r²SCAN", "program": "dft", "energy_above_hull_meV_per_atom": 1, "magnetic_order": "none"}, "notes_on_the_results": {"notes": ["The plasma frequency is 4.12 eV in the ab plane and 2.08 along c, with a root mean square of 3.57. On their own k-mesh, these sums have 0.17 states per eV and atom at the Fermi level.", "The resistivity times λ is 20.9 × 10⁻¹⁶ Ω m² in the ab plane and 63.6 along c, with a harmonic mean of 27.0."]}, "run_times": {"this_property": ["r²SCAN single point with band energies (8 atoms, 432 k-points, bands at 72 k-points): 12 s on 4 vCPUs (AMD EPYC).", "r²SCAN single point with band energies, 2 runs (8 atoms, 432 k-points): 10 s (bands at 198 k-points) and 12 s (bands at 320 k-points) on 16 vCPUs (AMD EPYC).", "BoltzTraP2, band interpolation and Boltzmann transport, 2 runs (8 atoms, 2 bands): 5 s (72 irreducible k-points) and 5 s (198 irreducible k-points) on 4 vCPUs (Intel Xeon).", "Together these used 7.3 vCPU-minutes."]}}